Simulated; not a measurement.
{"formula": "SrBi2Ta2O9", "space_group": "Aea2", "property": "Seebeck coefficient against doping and temperature", "of": {"carriers": "electrons"}, "method": {"name": "Boltzmann equation at a constant relaxation time, on r²SCAN's bands with spin–orbit coupling", "program": "The DFT code and BoltzTraP2 26.3.1", "known_error": "In our only tests with gaps over 1 eV in r²SCAN, on three oxides and TiCoSb, whose gaps reach 2.2 eV, it fell short of all 14 measured coefficients, typically by a third. Our checks add no k-points between the lines that a note describes, so a value can occasionally be off by several times what they show, above all where many bands cross near an edge, as in a supercell."}, "notes": ["Each mass is that of one parabolic band with as many electrons and the same conductivity or Seebeck coefficient.", "While one sign of carrier conducts, the coefficient depends on how the relaxation time changes with energy, and not on its length. The second set of values has scattering in proportion to the density of states, which in doped crystals missed measurements by more, nearly always falling short, and sometimes had the wrong sign.", "Doping only moves the Fermi level in the static crystal's bands, which is crude at 10²¹ per cm³. Phonon drag and polarons are left out, and whether the crystal can be so doped or so heated isn't calculated."], "caution": "Some of these results are doubtful; see the notes after them.", "values": {"net_doping_per_cm3": [1e+18, 1e+19, 1e+20, 1e+21], "seebeck_coefficient_microvolt_per_K": {"300 K": [-470, -272, -98, -32], "600 K": [-562, -365, -184, -65], "900 K": [-627, -430, -241, -93]}, "seebeck_coefficient_with_scattering_by_density_of_states_microvolt_per_K": {"300 K": [-453, -254, -48, -21], "600 K": [-506, -307, -113, -36], "900 K": [-555, -357, -166, -50]}, "seebeck_coefficient_by_axis_microvolt_per_K": {"a": {"300 K": [-470, -272, -96, -33], "600 K": [-561, -364, -183, -65], "900 K": [-627, -430, -242, -91]}, "b": {"300 K": [null, null, null, null], "600 K": [null, null, null, null], "900 K": [null, null, null, null]}, "c": {"300 K": [-469, -272, -100, -31], "600 K": [-562, -365, -184, -64], "900 K": [-627, -429, -241, -94]}}, "conductivity_over_relaxation_time_1e18_per_ohm_m_s": {"300 K": [0.054, 0.53, 5.1, 37], "600 K": [0.049, 0.49, 4.6, 36], "900 K": [0.044, 0.44, 4.3, 35]}, "conductivity_over_relaxation_time_by_axis_1e18_per_ohm_m_s": {"a": {"300 K": [0.078, 0.78, 7.5, 56], "600 K": [0.072, 0.71, 6.7, 54], "900 K": [0.065, 0.64, 6.2, 52]}, "b": {"300 K": [null, null, null, null], "600 K": [null, null, null, null], "900 K": [null, null, null, null]}, "c": {"300 K": [0.082, 0.82, 7.8, 55], "600 K": [0.075, 0.75, 7.1, 55], "900 K": [0.068, 0.68, 6.6, 53]}}, "fermi_level_above_the_conduction_band_bottom_eV": {"300 K": [-0.09, -0.02, 0.08, 0.32], "600 K": [-0.22, -0.1, 0.05, 0.31], "900 K": [-0.38, -0.2, 0.0, 0.3]}, "conductivity_mass_in_electron_masses": {"300 K": [0.53, 0.53, 0.55, 0.76], "600 K": [0.57, 0.58, 0.61, 0.77], "900 K": [0.64, 0.64, 0.66, 0.8]}, "seebeck_mass_in_electron_masses": {"300 K": [0.83, 0.81, 0.76, 1.1], "600 K": [0.85, 0.85, 0.9, 1.1], "900 K": [0.94, 0.94, 0.98, 1.1]}, "highest_power_factor_over_relaxation_time_1e10_W_per_m_K2_s": {"300 K": 6.3, "600 K": 19, "900 K": 34}, "doping_at_that_power_factor_per_cm3": {"300 K": 5e+20, "600 K": 4e+20, "900 K": 5e+20}, "seebeck_coefficient_at_that_power_factor_microvolt_per_K": {"300 K": -58, "600 K": -107, "900 K": -133}, "with_a_coefficient_of_at_least_100_microvolt_per_K": {"highest_power_factor_over_relaxation_time_1e10_W_per_m_K2_s": {"300 K": 5.3}, "doping_at_that_power_factor_per_cm3": {"300 K": 4e+19}, "seebeck_coefficient_at_that_power_factor_microvolt_per_K": {"300 K": -152}}, "gap_of_these_bands_eV": 2.84}, "structure": {"cell": {"a": 5.554, "b": 25.159, "c": 5.585}, "sites": [["Sr", "4a", 0, 0, 0], ["Bi", "8b", -0.0065, 0.2003, 0.1081], ["Ta", "8b", -0.0004, 0.0833, 0.5016], ["O", "4a", 0, 0, 0.4866], ["O", "8b", -0.0113, 0.158, 0.477], ["O", "8b", 0.2384, 0.076, 0.2304], ["O", "8b", 0.2405, 0.4256, 0.2508], ["O", "8b", 0.2545, 0.2499, 0.8035]], "relaxed_in": "r²SCAN", "starting_structure": "a calculated one from the Open Quantum Materials Database"}, "ground_state": {"method": "r²SCAN", "program": "dft", "energy_above_hull_meV_per_atom": 5, "magnetic_order": "none"}, "notes_on_the_results": {"notes": ["The bands have a gap of 2.84 eV, against a gap of 2.86 eV without spin–orbit coupling.", "The sums count the calculated bands' states within 1.2 eV of the band edges, with BoltzTraP2's limit on the Fermi function's argument (fd._FD_XMAX) set to 60. For the second set, our script finds the mean squared velocity at each energy in bins of 0.005 meV, on up to eight randomly shifted k-meshes.", "BoltzTraP2 interpolated the bands from 688 k-points that symmetry leaves distinct, and misses further points near the edges by about 1 meV. The crystal's lattice planes lie up to 12.6 Å apart, so each k-point near a band edge was put on a line of 16 across the zone, at right angles to those planes. As a check, the sums were repeated with lines of half as many, and with a Fourier series that is smoother from one line to the next, each time with other random shifts. That changes the given tables of Seebeck coefficients and conductivities by 5% or less, with a coefficient's size taken as at least 86 μV/K and at most 500. Any that it changes by over 5%, or doesn't give, is null, as is an axis's coefficient wherever its conductivity is. So is any mass or power factor that rests on one, or itself changes by over 10%, or whose best doping isn't settled.", "The values without an axis are for grains of all orientations side by side. It can conduct under 5% as well along b as it does at best, so the coefficient there is of little use.", "The highest power factor is sought among the dopings of 10¹⁷ to 10²¹ per cm³ that give the coefficient the carriers' own sign, and leave the Fermi level within 0.5 eV of the gap. At 300 K its coefficient is under 100 μV/K in size, so the carriers' own conduction of heat would leave a poor thermoelectric.", "The remaining notes are on the crystal's structure and ground state.", "The crystal lies 5 meV per atom above another structure of this formula, a measured one (COD 1525918) in space group Cmc2_1.", "Without spin–orbit coupling, a wide gap in r²SCAN of an oxide of Bi is typically within about 10% of the measured edge of absorption."]}, "run_times": {"this_property": ["r²SCAN+SOC single point with band energies, 3 runs (28 atoms, 32 k-points): from 53 s (bands at 27 k-points) to 2.6 min (bands at 125 k-points) on 16 vCPUs (AMD EPYC), summing to 5.7 min.", "r²SCAN+SOC single point with band energies, 3 runs (28 atoms, 32 k-points): from 7.7 min to 11 min (both of those: bands at 162 k-points) on 16 vCPUs (Intel Xeon), summing to 28 min.", "BoltzTraP2, band interpolation and Boltzmann transport, 3 runs (28 atoms, 46 bands): from 33 s (372 irreducible k-points) to 49 s (688 irreducible k-points) on 4 vCPUs (AMD EPYC), summing to 2.1 min.", "Together these used 9.1 vCPU-hours."]}}